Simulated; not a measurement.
{"formula": "In4Se3S", "space_group": "Pmn2_1", "property": "surface energy and band edges", "of": {"face": "(1 2 0)", "termination": "In, with Se at 0.62 Å, InS at 0.94 Å and In at 2.31 Å beneath it as cut"}, "method": {"name": "r²SCAN+rVV10 on a slab", "program": "dft"}, "notes": ["The cut isn't flat, but goes round some atoms.", "The slab is bare and stoichiometric. A learned potential (PET-OMat) chose its cut and starting positions, from which r²SCAN+rVV10 relaxed it, with its middle held."], "caution": "Some of these results are doubtful; see the notes after them.", "structure": {"cell": {"a": 8.095, "b": 9.687, "c": 6.522}, "sites": [["In", "2a", 0, 0.1158, 0], ["In", "2a", 0, 0.8678, 0.4914], ["In", "4b", 0.2222, 0.3385, 0.4427], ["Se", "2a", 0, 0.8589, 0.8934], ["Se", "4b", 0.2425, 0.2735, 0.892], ["S", "2a", 0, 0.1121, 0.3845]], "relaxed_in": "r²SCAN+rVV10", "starting_structure": "a calculated one from the Alexandria database", "slab": {"atoms": 80, "thickness_A": 20.8, "surface_cell": {"a": 6.52, "b": 18.87, "gamma": 90.0}}}, "values": {"surface_energy_J_per_m2": null, "ionisation_energy_eV": null, "electron_affinity_eV": null}, "ground_state": {"method": "r²SCAN+rVV10", "program": "dft", "energy_above_hull_meV_per_atom": 139, "magnetic_order": "none"}, "notes_on_the_results": {"notes": ["More than 3.5 Å below the face, neighbouring atoms move 1.1 Å against each other as the slab relaxes, so it may no longer be a piece of this crystal. So its figures are unreliable, and none is given as a value.", "The cut breaks 1.6 In–S (2.86 Å) and 1.6 In–Se (2.59 Å) bonds per nm², besides 1.6 In–In (3.60 Å) contacts, for the two new faces together.", "The remaining notes are on the crystal's structure and ground state.", "At its size, the gap in r²SCAN+rVV10 is typically 20 to 40% too narrow, by our tests, and can be under half the real one."], "on_the_method": {"known_error": "None applies, since it gives no value."}}, "run_times": {"this_property": ["The learned potential PET-OMat, first guess at the structure, which DFT may not use (16 atoms): 9 s on 4 vCPUs (AMD EPYC).", "The learned potential PET-OMat, screening and relaxations of candidate slabs, 2 runs (at most 128 atoms): 2.9 min (1 face) and 9.3 min (13 faces) on 16 vCPUs (AMD EPYC).", "r²SCAN+rVV10 relaxation in a fixed cell, 6 runs (cell with vacuum): from 35 s (32 atoms, 12 k-points, 6 steps) to 14 min (80 atoms, 8 k-points, 16 steps) on 16 vCPUs (Intel Xeon), summing to 31 min.", "r²SCAN+rVV10 single point, 8 runs: from 12 s (16 atoms, 80 k-points) to 2.5 min (80 atoms, 10 k-points, cell with vacuum) on 16 vCPUs, summing to 10 min.", "r²SCAN+rVV10 single point (32 atoms, 6 k-points, cell with vacuum): 38 s on 4 vCPUs (Intel Xeon).", "r²SCAN+rVV10 single point with band energies, 3 runs (cell with vacuum): from 2.6 min (48 atoms, 20 k-points, bands at 16 k-points) to 6.2 min (80 atoms, 10 k-points, bands at 10 k-points) on 16 vCPUs (Intel Xeon), summing to 13 min.", "r²SCAN+rVV10 single point with band energies, 2 runs (16 atoms, bands at 1 k-point): 26 s (36 k-points) and 34 s (54 k-points) on 4 vCPUs (Intel Xeon).", "HSE06 single point with band energies (16 atoms, 36 k-points, bands at 3 k-points): 30 s on 32 vCPUs (AMD EPYC).", "HSE06 single point (32 atoms, 6 k-points, cell with vacuum): 71 s on 16 vCPUs (Intel Xeon).", "Together these used 19 vCPU-hours.", "These runs were for 3 cuts of its faces together."]}}